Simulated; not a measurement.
{"material": "ZrN", "structure_type": "rock salt", "space_group": "Fm-3m (225)", "method": "Plane-wave PAW DFT, on a perfect, fully ordered crystal. r²SCAN, PBEsol and RPBE each relaxed it at 0 K within its space group, and searched its primitive cell for a lower electronic or magnetic state. Each keeps its own lattice. The main method is r²SCAN, whose lattice and moments any further method takes, with no such search. Spin–orbit coupling is left out unless it's named. Each film or square line is a flawless single crystal at 295 K, with the bulk's bands, and with walls that are assumed to scatter every electron diffusely. Grain boundaries, liners, surface states and confinement are left out, so the narrowest widths only show that model's limit. It's solved in the relaxation-time approximation, in which each state takes the transport time of the nearest patch of the Fermi surface in the bulk's full Boltzmann solution for scattering by phonons. A mean is over 192 evenly spread orientations, as for long grains in series.", "lab_check": "This model passed its lab check on elemental metals' films. With diffuse faces the main method differed from 16 measured rises in resistivity of thin single-crystal films, of 6 elemental metals and nearly all from one laboratory, by 39% on average (12 too low), where our limit for passing is 50%, and gave about half of the one magnet's. It differed from 12 less certain values by a factor of 1.5 on average. An earlier study of this model missed a stricter limit on more films. Lines are unchecked. No compound has a firm check.", "conventional_cell_by_method": {"r²SCAN": {"a_A": 4.5859}, "PBEsol": {"a_A": 4.5524}, "RPBE": {"a_A": 4.6188}}, "primitive_cell_in_r²SCAN": {"vectors_A": [[0.0, 2.2929, 2.2929], [2.2929, 0.0, 2.2929], [2.2929, 2.2929, 0.0]], "fractional_sites": [["Zr", 0.0, 0.0, 0.0], ["N", 0.5, 0.5, 0.5]]}, "doubts": ["Some of these results are doubtful; see the notes after them."], "largest_difference_from_a_fuller_solution_on_the_Cartesian_axes_at_5_to_20_nm_percent": {"r²SCAN": 1.1, "PBEsol": 1.1, "RPBE": 1.1, "r²SCAN with spin–orbit coupling": 1.1}, "widths_nm": [2, 3, 4, 5, 7, 10, 15, 20, 30, 50], "mean_resistivity_uohm_cm": {"r²SCAN": {"bulk": 14.2, "film": [30.1, 25.0, 22.3, 20.6, 18.7, 17.3, 16.2, 15.6, 15.1, 14.7], "line": [47.6, 36.3, 30.5, 27.1, 23.2, 20.3, 18.1, 17.1, 16.0, 15.3]}, "PBEsol": {"bulk": 10.8, "film": [26.3, 21.4, 18.8, 17.2, 15.4, 13.9, 12.8, 12.3, 11.8, 11.4], "line": [44.0, 32.8, 27.2, 23.8, 19.9, 17.0, 14.8, 13.7, 12.7, 11.9]}, "RPBE": {"bulk": 13.9, "film": [30.1, 24.9, 22.1, 20.5, 18.5, 17.0, 15.9, 15.4, 14.8, 14.4], "line": [47.9, 36.4, 30.5, 27.0, 23.1, 20.1, 17.9, 16.8, 15.8, 15.0]}, "r²SCAN with spin–orbit coupling": {"bulk": 14.3, "film": [30.4, 25.2, 22.5, 20.8, 18.9, 17.4, 16.3, 15.8, 15.3, 14.9], "line": [48.0, 36.5, 30.8, 27.3, 23.4, 20.4, 18.3, 17.2, 16.2, 15.4]}}, "least_and_most_of_the_orientations_tried_in_r²SCAN_uohm_cm": {"film": {"5 nm": [19.2, 22.3], "10 nm": [16.7, 17.9], "20 nm": [15.4, 15.9]}, "line": {"5 nm": [24.5, 28.8], "10 nm": [19.2, 21.0], "20 nm": [16.6, 17.3]}}, "by_top_face_in_r²SCAN_uohm_cm": {"(001), with the current along [110]": {"film": {"5 nm": 19.2, "10 nm": 16.7, "20 nm": 15.4}, "line": {"5 nm": 27.3, "10 nm": 20.4, "20 nm": 17.1}}, "(001), with the current at right angles to [110]": {"film": {"5 nm": 19.2, "10 nm": 16.7, "20 nm": 15.4}, "line": {"5 nm": 27.3, "10 nm": 20.4, "20 nm": 17.1}}, "(110), with the current along [1-10]": {"film": {"5 nm": 22.3, "10 nm": 17.9, "20 nm": 15.9}, "line": {"5 nm": 27.3, "10 nm": 20.4, "20 nm": 17.1}}, "(110), with the current at right angles to [1-10]": {"film": {"5 nm": 19.7, "10 nm": 16.8, "20 nm": 15.4}, "line": {"5 nm": 24.5, "10 nm": 19.3, "20 nm": 16.6}}, "(111), with the current along [10-1]": {"film": {"5 nm": 21.3, "10 nm": 17.5, "20 nm": 15.7}, "line": {"5 nm": 27.5, "10 nm": 20.4, "20 nm": 17.1}}, "(111), with the current at right angles to [10-1]": {"film": {"5 nm": 21.3, "10 nm": 17.5, "20 nm": 15.7}, "line": {"5 nm": 27.5, "10 nm": 20.5, "20 nm": 17.1}}}, "mean_resistivity_of_a_10_nm_line": {"range_across_methods_as_percent_of_their_mean": 18.0, "over_copper's_in_the_same_functional": {"r²SCAN": 2.5, "PBEsol": 2.12, "RPBE": 2.32, "r²SCAN with spin–orbit coupling": 2.52}}, "mean_resistivity_of_a_5_nm_line": {"range_across_methods_as_percent_of_their_mean": 13.0, "over_copper's_in_the_same_functional": {"r²SCAN": 1.87, "PBEsol": 1.66, "RPBE": 1.75, "r²SCAN with spin–orbit coupling": 1.88}}, "notes_on_the_results": {"doubts": ["In r²SCAN, RPBE and r²SCAN with spin–orbit coupling the program warned that its phonons hadn't converged with their meshes."]}, "run_times": ["r²SCAN relaxation of the crystal, with a search for lower electronic states, in the DFT code (2 atoms): 18 s on 16 vCPUs (AMD EPYC).", "PBEsol relaxation of the crystal, with a search for lower electronic states, in the DFT code (2 atoms): 14 s on 32 vCPUs (AMD EPYC).", "RPBE relaxation of the crystal, with a search for lower electronic states, in the DFT code (2 atoms): 14 s on 32 vCPUs (AMD EPYC).", "r²SCAN phonons and phonon-limited resistivity, in the DFT code (2 atoms): 90 s on 32 vCPUs (AMD EPYC).", "PBEsol phonons and phonon-limited resistivity, in the DFT code (2 atoms): 59 s on 32 vCPUs (AMD EPYC).", "RPBE phonons and phonon-limited resistivity, in the DFT code (2 atoms): 73 s on 32 vCPUs (AMD EPYC).", "r²SCAN with spin–orbit coupling phonons and phonon-limited resistivity, in the DFT code (2 atoms): 236 s on 32 vCPUs (AMD EPYC)."]}